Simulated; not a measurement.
{"formula": "Cs2Pu3O8(TeO3)2", "space_group": "P-1", "property": "effective masses", "method": {"name": "r²SCAN without spin–orbit coupling or phonons, as the bare bands' conductivity masses, averaged over each edge's carriers at 300 K", "program": "The DFT code and BoltzTraP2 26.3.1"}, "notes": ["A carrier's mass is the harmonic mean over directions.", "The distance to the next band is the least at one k-point, among the states within 0.1 eV of the edge.", "A density-of-states mass is that of one band with both spins which would hold as many carriers.", "The moments are held in their order, which a real crystal may have lost at 300 K. Another order, even of nearly the same energy, can halve or double a heavy mass.", "Values are capped at 50 mₑ. A heavier mass is only rough, and the interpolation's noise can make it far too light.", "In reality an actinide's 5f bands are much changed by spin–orbit coupling and by correlation, which are left out, so the figures for any edge that is made of them are only a rough guide.", "Coordinates of k are in the reciprocal axes of the conventional cell.", "The remaining notes are on the crystal's structure and ground state.", "A partly filled 5f shell has several states in r²SCAN, and a calculation can end in one that is up to 0.1 eV per atom above the lowest, with another gap and another ranking of the magnetic orders.", "r²SCAN puts the filled 5f levels of plutonium too high and the empty ones too low, so the real gap may be much wider than r²SCAN's, as it was by 1.5 to 2 eV in our tests of three dioxides.", "r²SCAN can choose the wrong magnetic order, or give one to a crystal that really has none."], "caution": "Some of these results are doubtful; see the notes after them.", "values": {"electron_mass_mₑ": 29, "electron_masses_by_direction_mₑ": {"at 6° from a": 12, "at 19° from [111]": 50, "at 8° from [01−1]": "over 50"}, "electron_density_of_states_mass_mₑ": 11, "effective_density_of_conduction_states_at_300_K_per_cm3": 9.8e+20, "conduction_bottom_at": "zone-boundary point k = (0.5, −0.5, 0.5)", "distance_to_the_next_conduction_band_of_its_spin_eV": 0.12, "distance_to_the_conduction_bottom_of_the_other_spin_eV": 0.06, "hole_mass_mₑ": 6.5, "hole_masses_by_direction_mₑ": {"along a": 2.2, "at 17° from [011]": "over 50", "at 7° from [01−1]": "over 50"}, "hole_density_of_states_mass_mₑ": 6.3, "effective_density_of_valence_states_at_300_K_per_cm3": 4e+20, "valence_top_at": "Γ", "distance_to_the_next_valence_band_of_its_spin_eV": 0.3, "distance_to_the_valence_top_of_the_other_spin_eV": 0.35}, "structure": {"cell": {"a": 6.944, "b": 7.544, "c": 8.581, "alpha": 109.52, "beta": 99.58, "gamma": 99.7}, "sites": [["Cs", "2i", 0.2919, 0.6393, 0.19], ["Pu", "1a", 0, 0, 0], ["Pu", "2i", 0.398, 0.8218, 0.7763], ["Te", "2i", 0.1417, 0.3149, 0.4603], ["O", "2i", 0.0274, 0.7516, 0.7574], ["O", "2i", 0.049, 0.1774, 0.9076], ["O", "2i", 0.2079, 0.5817, 0.5075], ["O", "2i", 0.3176, 0.9865, 0.03], ["O", "2i", 0.3586, 0.2467, 0.3754], ["O", "2i", 0.3629, 0.0026, 0.6931], ["O", "2i", 0.4195, 0.6306, 0.8507]], "relaxed_in": "r²SCAN", "starting_structure": "a guess, made by putting other elements into another crystal's structure, and relaxing or resizing it with learned potentials"}, "ground_state": {"method": "r²SCAN", "program": "dft", "energy_above_hull_meV_per_atom": 28, "magnetic_order": "ferrimagnetic", "kind_of_order_is_decided_in_this_method": false}, "notes_on_the_results": {"notes": ["Electrons, whose edge lies at the zone-boundary point k = (0.5, −0.5, 0.5): 12.1 mₑ at 6° from a, 49.8 at 19° from [111] and 17000 at 8° from [01−1], with a harmonic mean of 29.1. Their density-of-states mass, that of one band with both spins which would hold as many carriers as all their valleys do, is 11.5 mₑ. At the edge's own wavevector, the next band of its spin lies 0.26 eV higher. Among the states within 0.1 eV of the edge, that vertical distance falls to about 0.12 eV. The other spin's edge lies about 0.06 eV higher.", "Holes, whose edge lies at Γ: 2.21 mₑ along a, 130 at 17° from [011] and 1100 at 7° from [01−1], with a harmonic mean of 6.50. Their density-of-states mass, that of one band with both spins which would hold as many carriers as all their valleys do, is 6.35 mₑ. At the edge's own wavevector, the next band of its spin lies 0.34 eV lower. Among the states within 0.1 eV of the edge, that vertical distance falls to about 0.30 eV. The other spin's edge lies about 0.35 eV lower.", "The gap of these bands, 1.05 eV, is well under HSE06's, 2.80, so their edges may be other states than the real ones, or have other shapes.", "The remaining notes are on the crystal's structure and ground state.", "The ground state's moments on plutonium are the spins alone, without the orbital moments that spin–orbit coupling brings. The real moments on plutonium, and their order, may be quite different, or they may vanish.", "The magnetic order is undecided, since the runs disagree on how the lowest states rank."], "on_the_method": {"known_error": "We have no test on magnets or on bands as narrow as its electrons' and holes', whose masses depend strongly on the functional, and whose real carriers often hop as small polarons."}}, "run_times": {"this_property": ["r²SCAN single point with band energies, 4 runs (21 atoms, 120 k-points, spin-polarised): from 11 min (bands at 74 k-points) to 20 min (bands at 320 k-points) on 16 vCPUs (Intel Xeon), summing to 63 min.", "BoltzTraP2, band interpolation and Boltzmann transport (21 atoms, 10 bands, 337 irreducible k-points): 6 s on 4 vCPUs (AMD EPYC).", "Together these used 17 vCPU-hours."]}}